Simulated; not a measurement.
{"formula": "Au6Zn12Ga", "space_group": "R-3", "property": "electric field gradients and quadrupole couplings", "method": {"name": "r²SCAN", "program": "dft", "known_error": "These runs use's own PAW data, which differ from the ground state's."}, "notes": ["The gradients are for atoms at rest. Vzz is the tensor's principal value of largest size. A coupling is the size of eQVzz/h, for the isotope's tabulated quadrupole moment Q (Stone, IAEA, INDC(NDS)-0833, 2021). A site's number counts its element's sites in the structure's order.", "Spin–orbit coupling is left out, which can move the gradients at and beside Au. In our tests it moved some heavy elements' by next to nothing, and Bi's in Bi₂Se₃ by over half."], "caution": "Some of these results are doubtful; see the notes after them.", "structure": {"cell": {"a": 9.237, "c": 12.34}, "sites": [["Au", "18f", 0.024, 0.4262, 0.7223], ["Zn", "18f", 0.0603, 0.8361, 0.4165], ["Zn", "18f", 0.075, 0.1836, 0.7882], ["Ga", "3a", 0, 0, 0]], "relaxed_in": "r²SCAN", "starting_structure": "a calculated one from the Alexandria database"}, "values": {"sites": {"Au": {"Vzz_1e21_V_per_m2": 10.9, "asymmetry": 0.52, "Vzz_axis": "at 87° to its shortest bond (to Zn)", "isotope": "197Au", "quadrupole_coupling_size_MHz": 145, "highest_NQR_line_MHz": 75.5}, "Zn1": {"Vzz_1e21_V_per_m2": 5.22, "asymmetry": 0.83, "isotope": "67Zn", "quadrupole_coupling_size_MHz": 15.4, "highest_NQR_line_MHz": 4.19}, "Zn2": {"Vzz_1e21_V_per_m2": -5.32, "asymmetry": 0.86, "isotope": "67Zn", "quadrupole_coupling_size_MHz": 15.7, "highest_NQR_line_MHz": 4.25}, "Ga": {"Vzz_1e21_V_per_m2": 10.9, "asymmetry": 0.0, "isotope": "69Ga", "quadrupole_coupling_size_MHz": 45.2, "highest_NQR_line_MHz": 22.6}}}, "ground_state": {"method": "r²SCAN", "program": "dft", "energy_above_hull_meV_per_atom": 47, "magnetic_order": "none"}, "notes_on_the_results": {"notes": ["By Löwdin's projections in the DFT code, Au's d orbitals hold 9.74 electrons, and dxy + dx²−y² − (dxz + dyz)/2 − dz² is −0.03, with z along the axis of Vzz. These counts move charge from anions to cations, so they compare only between sites with like neighbours, and to about 0.03 electron. A positive imbalance makes Vzz more positive, but uneven p orbitals, which aren't counted, often outweigh it.", "The gradient at Au is less sure than the known error says. Those of linear gold(I) were 11 to 38% too small, and those of square-planar gold(III) up to 1.9 mm/s off, most of all where the measured one is near zero.", "At Zn1, Zn2 and Ga, a coarser mesh of k-points may change the gradient by up to a quarter, or by 0.04 × 10²¹ V/m² where it is small.", "Where the asymmetry is near 1, Vzz's sign and axis say little."]}, "run_times": {"this_property": ["r²SCAN single point with electric field gradients (19 atoms, 686 k-points): 37 s on 16 vCPUs (Intel Xeon).", "r²SCAN single point with electric field gradients on a coarser k-mesh as a check (19 atoms, 400 k-points): 94 s on 4 vCPUs (Intel Xeon).", "r²SCAN single point (19 atoms, 324 k-points): 20 s on 16 vCPUs (AMD EPYC).", "Together these used 21 vCPU-minutes."]}}